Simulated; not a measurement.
{"step": "AlH(dmap)* → AlH* + dmap*", "abbreviations": {"dmap": "1-dimethylamino-2-propoxide, C5H12NO"}, "face": "Ni₂Al₃(10-11)", "about": "Part of a network of reactions for the thermal atomic layer deposition of Ni2Al3 on itself. The slab was cut from the crystal at rev-vdW-DF2's lattice (a = 4.023, c = 4.895 Å), and is 8.5 Å thick, with its lowest 56% of atoms held and Al outermost. In rev-vdW-DF2 it had the lowest surface energy of 27 endings of 9 low-index faces that aren't polar, each in its smallest cell, at chemical potentials midway between those of the film's equilibria with its two neighbouring solids. In rev-vdW-DF2's tests of this slab with Cl, CO and an adatom, a finer k-mesh than the energies' moved an energy of adsorption by up to 0.01 eV (0.9%), a wider cell (where the site was the same) by 0.01 eV (0.9%), and more held layers by 0.04 eV (2.9%), where the percentages are of those energies' mean size.", "method": "Plane-wave PAW DFT in our DFT code. rev-vdW-DF2 made the structures and vibrations, from starts that learned potentials proposed, and r²SCAN+rVV10, optB88-vdW and RPBE are single points on those structures. optB88-vdW is close kin to rev-vdW-DF2, so their agreement shows little, and RPBE has no dispersion, so it binds large fragments too weakly. A star marks what is adsorbed. Each fragment is alone in its cell on a clean face, where a film that grows is crowded and rough. Energies are electronic, with no zero-point energy unless they say so. The slab is Al60Ni30, with its lowest 50 atoms held, in a cell of 1.21 nm² by 27.5 Å, with a dipole correction. Its k-mesh is 2×2 shifted for structures and 3×3 for energies, which are extrapolated from a Gaussian smearing of 0.2 eV. Each energy had a search for lower electronic states. rev-vdW-DF2's also tested for a magnet, and the other methods have spin only where it found one. Wavenumbers are with the slab held still, so by the reduced mass the stretch of a bond to one of its atoms is too low, by up to about half where that atom is much the lighter. Reactants and products are each at their lowest found, and apart, from runs that aren't among those timed here. Atoms count as bonded within 1.22 times the sum of their covalent radii plus 0.1 Å, and hollows of different stacking aren't told apart.", "search": "The learned potential PET-MAD began 32 scans, and refined the lowest, which it also tried at 24 other places. Another learned potential climbed from 32 copies of the lowest tops. DFT tried 3 of the lowest paths, and a lower one may exist. Moves between sites and conformers are taken to be faster than the step. One calculator jumped between all these structures, which is the likely cause of any warning on its trajectory's energy.", "known_errors": ["Against 15 barriers of small molecules on Ru, Rh, Ir and NiAl, derived from measurements (three are those of functionals that match molecular beams, one of them RPBE), the mean absolute error was 0.41 eV (46% of the mean size) in rev-vdW-DF2, 0.50 (55%) in r²SCAN+rVV10, 0.35 (39%) in optB88-vdW and 0.16 (18%) in RPBE. On average rev-vdW-DF2 put the 7 from the gas 0.56 eV (77%) too low, the 5 splittings on the surface 0.29 eV (31%) too low and the 3 recombinations 0.28 eV (22%) too high. In rev-vdW-DF2, 29 differences between them of over 0.2 eV (0.87 on average) were 58% off, and 86% had the right sign. So rev-vdW-DF2 missed our pass mark (0.2 eV and 25%, with differences under 50% off and 85% right in sign). RPBE met it. Trends between faces are barely tested. No measured case had a halogen, a precursor or a large ligand, or was on Mo or a silicide.", "In all 26 whole reactions that were checked against tabulated enthalpies (of metal halides, carbonyls and RuO₄), all four methods put the way from the gaseous precursor to the film too far uphill, by a mean 1.6 to 1.9 eV a molecule (47% to 57% of the mean size). Their spread doesn't show this error, and how it's shared among the steps is unknown.", "A random 162 steps were searched again on PET-MAD alone, about three times as hard and from another seed. In rev-vdW-DF2 its top was over 0.1 eV lower (about 14% of a typical barrier) in 24, and that much higher in 11. Only 10 of the lower ones were converged saddles that lead to the products, and those were at most 0.5 eV lower.", "As a test of the program alone, VASP made r²SCAN+rVV10 single points on the same structures for 1099 steps of smaller fragments without spin. Its barriers differed from our DFT code's by a mean 0.004 eV (0.6% of their mean size), and by at most 0.03."], "outcome": "The top is a saddle that was converged on DFT's forces, with a negative curvature along its mode. DFT relaxations from its two sides gave the structures before and after it. Those could stop at 0.05 eV/Å, so either may be a shelf and no true minimum. It's the highest point of a path of several stages, not all of which DFT followed.", "top_above_the_reactants_eV": {"rev-vdW-DF2": 0.99, "r²SCAN+rVV10": 1.25, "optB88-vdW": 0.95, "RPBE": 0.95, "range": "0.30 eV, 29% of their mean size (0.30 eV without RPBE)"}, "reaction_energy_eV": {"rev-vdW-DF2": -0.15, "r²SCAN+rVV10": -0.08, "optB88-vdW": -0.19, "RPBE": -0.08, "range": "0.11 eV, 88% of their mean size (0.11 eV without RPBE)", "signs": "agree"}, "rates": {"about": "By transition-state theory, at kT/h over the highest in free energy of the top and the two sides, with no tunnelling, diffusion or count of equivalent paths. Where two fragments meet, a constant is per site, and is to be multiplied by both coverages. The adsorbate's atoms vibrate harmonically on a rigid slab, with imaginary modes and those under 50 cm⁻¹ raised to that, which understates the entropy of what is loosely bound.", "°C": [200, 300, 400], "forward": {"rev-vdW-DF2_zero_point_change_to_the_top_eV": -0.1, "rev-vdW-DF2_prefactor_over_the_top_at_300_°C_per_s": "7.9e+12", "log10_rate_constant_per_s": {"rev-vdW-DF2": [3.4, 5.1, 6.3], "r²SCAN+rVV10": [0.6, 2.8, 4.3], "optB88-vdW": [3.8, 5.4, 6.6], "RPBE": [3.8, 5.4, 6.6], "range": [3.2, 2.6, 2.3], "range_without_RPBE": [3.2, 2.6, 2.3]}}, "backward": {"rev-vdW-DF2_zero_point_change_to_the_top_eV": -0.05, "rev-vdW-DF2_prefactor_over_the_top_at_300_°C_per_s": "1.2e+13", "log10_rate_constant_per_s": {"rev-vdW-DF2": [1.5, 3.5, 5.0], "r²SCAN+rVV10": [-0.6, 1.8, 3.5], "optB88-vdW": [1.5, 3.5, 4.9], "RPBE": [2.6, 4.5, 5.8], "range": [3.2, 2.7, 2.3], "range_without_RPBE": [2.1, 1.7, 1.5]}}}, "in_rev-vdW-DF2": {"apart": {"AlH(dmap)*": "Al to 4 Al and 1 Ni; O to 1 Al; H to 1 Al", "AlH*": "Al to 4 Al", "dmap*": "O to 2 Al; N to 1 Al"}, "along_the_path": {"before": {"eV_against_the_top_on_the_structures_mesh": -0.38, "parting_Al1–N12_Å": 2.14, "bonded": "Al to 4 Al and 1 Ni; O to 2 Al; H to 1 Al"}, "top": {"eV_against_the_top_on_the_structures_mesh": 0.0, "parting_Al1–N12_Å": 3.27, "bonded": "Al to 4 Al; O to 2 Al; H to 1 Al"}, "after": {"eV_against_the_top_on_the_structures_mesh": -0.34, "parting_Al1–N12_Å": 4.63, "bonded": "Al to 4 Al; O to 2 Al; N to 1 Al; H to 1 Al"}}, "at_the_top": {"bonds_to_the_slab_Å": {"Al1–Al(s)": [2.57, 2.7, 2.83, 2.91], "O8–Al(s)": [1.9, 2.0], "H21–Al(s)": [1.76]}, "own_bonds_Å": {"C2–C6": 1.52, "C6–O8": 1.45, "C6–C9": 1.53, "C9–N12": 1.46, "N12–C13": 1.46, "N12–C17": 1.46, "Al1–H21": 1.79}, "bader_charge_e": -1.38, "bader_charges_e": {"Al1": 0.43, "C2": 0.01, "C6": 0.47, "O8": -1.41, "C9": 0.34, "N12": -0.97, "C13": 0.32, "C17": 0.33}, "work_function_eV": {"clean": 3.87, "with_it": 3.41}, "largest_move_of_a_slab_atom_Å": 0.61, "wavenumbers_cm-1": "28i 50 63 84 106 142 154 163 180 196 221 224 249 260 294 349 392 424 436 465 511 546 819 838 901 918 1024 1037 1043 1065 1069 1077 1114 1137 1141 1184 1251 1269 1291 1313 1352 1365 1386 1406 1421 1423 1428 1433 1438 1440 1451 2791 2809 2813 2826 2932 2951 2962 2965 2994 3004 3011 3014", "structure_Å": "Al1 0.00 0.00 1.90; C2 -3.26 4.51 3.23; H3 -3.68 5.14 2.44; H4 -2.26 4.91 3.50; H5 -3.92 4.59 4.10; C6 -3.14 3.06 2.77; H7 -4.16 2.70 2.48; O8 -2.29 2.97 1.61; C9 -2.59 2.21 3.92; H10 -1.55 2.52 4.08; H11 -3.17 2.48 4.84; N12 -2.61 0.77 3.71; C13 -3.96 0.23 3.62; H14 -4.52 0.68 2.80; H15 -3.90 -0.85 3.43; H16 -4.53 0.39 4.57; C17 -1.87 0.10 4.77; H18 -2.34 0.25 5.76; H19 -0.84 0.48 4.81; H20 -1.83 -0.98 4.56; H21 0.55 1.70 1.77; Al(s) -1.38 -1.34 0.01; Al(s) -1.92 1.43 0.39; Al(s) 1.53 -0.98 0.08; Al(s) 0.96 2.08 0.10; Al(s) -2.46 4.12 0.10"}}, "run_times": ["a search for a fragment's poses with the learned potential PET-MAD (111 atoms): 1,078 s on 16 vCPUs (Intel Xeon).", "a search for a step's saddles with the learned potential PET-MAD (111 atoms): 4,312 s on 16 vCPUs (Intel Xeon).", "rev-vdW-DF2 search for a saddle and its ends in our DFT code, with the learned potential PET-MAD choosing the steps, 2 runs (111 atoms): 598 to 1,708 s each on 16 vCPUs (AMD EPYC, Intel Xeon).", "rev-vdW-DF2 relaxation of a slab in our DFT code (90 atoms): 31 s on 16 vCPUs (AMD EPYC).", "rev-vdW-DF2 single point on a slab in our DFT code, with a search for lower electronic states, 3 runs (90 to 111 atoms): 22 to 587 s each on 16 vCPUs (AMD EPYC, Intel Xeon).", "r²SCAN+rVV10 single point on a slab in our DFT code, with a search for lower electronic states, 2 runs (90 to 111 atoms): 209 to 321 s each on 16 vCPUs (Intel Xeon).", "optB88-vdW single point on a slab in our DFT code, with a search for lower electronic states, 2 runs (90 to 111 atoms): 53 to 123 s each on 16 vCPUs (AMD EPYC, Intel Xeon).", "RPBE single point on a slab in our DFT code, with a search for lower electronic states, 2 runs (90 to 111 atoms): 62 to 205 s each on 16 vCPUs (Intel Xeon).", "searches for saddles and their ends with a learned potential, and not DFT (111 atoms): 23 s on one shared H100.", "rev-vdW-DF2 force constants of an adsorbate by finite differences in our DFT code, 4 runs (111 atoms): 524 to 898 s each on 16 vCPUs (AMD EPYC, Intel Xeon)."]}